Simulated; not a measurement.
{"formula": "MgVP2O7", "space_group": "P-1", "property": "band gap", "method": {"name": "HSE06, without phonons or spin–orbit coupling", "program": "dft", "known_error": "In our tests on seven magnetic oxides of Ti or V, HSE06's gap was 0.9 to 2.2 eV wider than the measured one."}, "notes": ["Excitations within a partly filled d shell can absorb light far below this gap.", "Coordinates of k are in the reciprocal axes of the conventional cell.", "The remaining notes are on the crystal's structure and ground state.", "r²SCAN+U can choose the wrong magnetic order, or give one to a crystal that really has none."], "caution": "The crystal's structure or ground state is in some doubt; see the notes after the results.", "structure": {"cell": {"a": 5.315, "b": 6.507, "c": 7.395, "alpha": 80.3, "beta": 84.06, "gamma": 72.8}, "sites": [["Mg", "2i", 0.1858, 0.3473, 0.3465], ["V", "2i", 0.1888, 0.8404, 0.8396], ["P", "2i", 0.28, 0.3152, 0.9084], ["P", "2i", 0.2808, 0.8129, 0.4033], ["O", "2i", 0.1176, 0.652, 0.427], ["O", "2i", 0.1222, 0.5408, 0.8247], ["O", "2i", 0.1219, 0.151, 0.929], ["O", "2i", 0.1287, 0.0472, 0.3371], ["O", "2i", 0.409, 0.3122, 0.0835], ["O", "2i", 0.4341, 0.7919, 0.5721], ["O", "2i", 0.4852, 0.7536, 0.237]], "relaxed_in": "r²SCAN+U (U = 1 eV on V)", "starting_structure": "a calculated one from the Alexandria database"}, "values": {"band_gap_eV": 4.27, "gap_type": "indirect, but nearly direct", "valence_top_at": "zone-boundary point k = (0, 0, 0.5)", "conduction_bottom_at": "Γ", "least_direct_gap_eV": 4.28, "least_direct_gap_at": "Γ", "sizes_of_the_largest_moments_within_atomic_spheres_μB": {"V": 2.27}}, "ground_state": {"method": "r²SCAN+U", "program": "dft", "energy_above_hull_meV_per_atom": 18, "band_gap_eV": 3.31, "magnetic_order": "antiferromagnetic"}, "notes_on_the_results": {"notes": ["The remaining notes are on the crystal's structure and ground state.", "Another structure of this formula, one from the Materials Project in space group P2_1/c, lies 9 meV per atom below the crystal."]}, "run_times": {"this_property": ["HSE06 single point with band energies (22 atoms, 24 k-points, bands at 4 k-points, spin-polarised): 51 s on 16 vCPUs (AMD EPYC)."]}}